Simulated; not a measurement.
{"formula": "Cu3Sn", "space_group": "Cmcm", "property": "relaxed structure and ground state", "method": {"name": "AM05", "program": "VASP 6.6.1", "in_general": "The crystal is relaxed with density functional theory in VASP, a plane-wave PAW code, using AM05, a GGA functional, with spin. DFT starts from a learned potential's guess (PET-MAD or PET-OMat) where that lies near the starting structure, and from the starting structure too where the guess goes far. A few collinear magnetic orders are tried wherever a moment survives, and the relaxation keeps the starting symmetry unless such an order lowers it. All this is at 0 K, for perfectly ordered crystals, without zero-point energy, spin–orbit coupling, a Hubbard U or long-range dispersion forces. VASP gives the energies, forces and stresses, and our own optimiser moves the atoms and the cell, with the stress corrected for the finite cutoff."}, "structure": {"cell": {"a": 5.436, "b": 47.473, "c": 4.271}, "sites": [["Cu", "4c", 0, 0.0304, 0.25], ["Cu", "4c", 0, 0.1296, 0.25], ["Cu", "4c", 0, 0.23, 0.25], ["Cu", "4c", 0, 0.3302, 0.25], ["Cu", "4c", 0, 0.4309, 0.25], ["Cu", "8g", 0.2379, 0.9843, 0.25], ["Cu", "8g", 0.2452, 0.5842, 0.25], ["Cu", "8g", 0.247, 0.6844, 0.25], ["Cu", "8g", 0.2473, 0.7845, 0.25], ["Cu", "8g", 0.2492, 0.8845, 0.25], ["Sn", "4c", 0, 0.5339, 0.25], ["Sn", "4c", 0, 0.6343, 0.25], ["Sn", "4c", 0, 0.7343, 0.25], ["Sn", "4c", 0, 0.8343, 0.25], ["Sn", "4c", 0, 0.9337, 0.25]], "relaxed_in": "AM05", "starting_structure": "a measured one from the Crystallography Open Database", "before_relaxation": {"space_group": "Cmcm", "cell": {"a": 5.52, "b": 47.79, "c": 4.333}, "sites": [["Cu", "4c", 0, 0.0309, 0.25], ["Cu", "4c", 0, 0.1304, 0.25], ["Cu", "4c", 0, 0.2308, 0.25], ["Cu", "4c", 0, 0.3308, 0.25], ["Cu", "4c", 0, 0.4314, 0.25], ["Cu", "8g", 0.2385, 0.984, 0.25], ["Cu", "8g", 0.2466, 0.5841, 0.25], ["Cu", "8g", 0.2474, 0.6843, 0.25], ["Cu", "8g", 0.248, 0.784, 0.25], ["Cu", "8g", 0.2489, 0.8838, 0.25], ["Sn", "4c", 0, 0.5338, 0.25], ["Sn", "4c", 0, 0.6338, 0.25], ["Sn", "4c", 0, 0.7339, 0.25], ["Sn", "4c", 0, 0.8337, 0.25], ["Sn", "4c", 0, 0.9332, 0.25]]}}, "values": {"volume_Å3_per_atom": 13.78, "density_g_per_cm3": 9.32, "formation_energy_eV_per_atom": -0.031, "band_gap_eV": 0.0, "magnetic_order": "none"}, "measured": ["Measured at 293 K: a = 5.520 Å, b = 47.790 Å and c = 4.333 Å (Müller and Lidin, Acta Crystallographica B, 2014; COD 2310774). The relaxed volume is 3.6% smaller. In the measured cell, the relaxed fractional coordinates put every atom within 0.04 Å of its measured place."], "notes_on_the_results": {"notes": ["Relaxed Cu₃Sn: space group Cmcm, 40 atoms in the primitive cell, 13.78 Å³ per atom, 9.32 g/cm³", "Neighbours: Cu1 has 8 Cu (2 at 2.54, 4 at 2.59 and 2 at 2.91 Å) and 4 Sn (2 at 2.72 and 2 at 2.73 Å) [anticuboctahedron]. Cu2 has 8 Cu (2 at 2.56, 4 at 2.62 and 2 at 2.94 Å) and 4 Sn (2 at 2.73 and 2 at 2.74 Å) [anticuboctahedron]. Cu3, Cu4, Cu5, Cu6, Cu7, Cu8, Cu9 and Cu10 have 8 Cu at 2.54 to 2.94 Å and 4 Sn at 2.68 to 2.75 Å [anticuboctahedron]. Sn1, Sn2, Sn3, Sn4 and Sn5 have 12 Cu at 2.68 to 2.75 Å [anticuboctahedron]. The shortest Sn–Sn distance is 3.76 Å.", "Formation energy: −0.031 eV per atom, from fcc Cu (space group Fm-3m) and grey Sn (space group Fd-3m).", "Magnetism: no moments. No lower state came from starting with parallel spins.", "Band gap (AM05): none, so it is a metal. The density of states at the Fermi level, averaged over about 0.1 eV, is 0.27 per eV per atom."]}, "run_times": {"this_calculation": ["The learned potential PET-MAD, first guess at the structure, which DFT may not use (40 atoms): 15 s on 4 vCPUs (Intel Xeon).", "VASP, AM05 single point, 4 runs (40 atoms): from 8.9 min (56 k-points, light settings) to 28 min (90 k-points) on 32 vCPUs, summing to 66 min.", "The learned potential PET-OMat, finite-difference Hessian to precondition DFT's relaxation, 2 runs (40 atoms): 12 s each on 4 vCPUs.", "VASP, AM05 relaxation, 2 runs (40 atoms): 37 min (49 k-points, 5 steps) and 55 min (90 k-points, 4 steps) on 32 vCPUs (AMD EPYC).", "VASP, AM05 single point with band energies (40 atoms, 84 k-points, bands at 65 k-points): 44 min on 32 vCPUs (AMD EPYC).", "Together these used 107 vCPU-hours."]}}